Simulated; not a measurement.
{"formula": "MoMnAl2", "space_group": "P4mm", "property": "plasma frequency and Fermi velocity", "method": {"name": "r²SCAN", "program": "The DFT code and BoltzTraP2 26.3.1", "known_error": "In our tests on 28 metals, its plasma frequencies missed the measured ones by 13% in the median and were mostly too high, most of all in the magnets Fe and FeSn, at 1.7 and 2.6 times the measured."}, "notes": ["BoltzTraP2 interpolated the bands from 432 irreducible k-points. The sums over the Fermi surface are at 300 K, without spin–orbit coupling. The plasma frequency is Drude's, unscreened. All electrons are taken to have one mean free path λ, which isn't calculated. Correlations that make electrons heavier are left out.", "These are the figures of the magnetic order that is given, and can change much with that order."], "caution": "The crystal's structure or ground state is in some doubt; see the notes after the results.", "structure": {"cell": {"a": 3.017, "c": 5.973}, "sites": [["Mo", "1a", 0, 0, 0], ["Mn", "1b", 0.5, 0.5, 0.2371], ["Al", "1a", 0, 0, 0.4595], ["Al", "1b", 0.5, 0.5, 0.7349]], "relaxed_in": "r²SCAN", "starting_structure": "a calculated one from the Alexandria database"}, "values": {"plasma_frequency_eV": 2.47, "rms_fermi_velocity_1e5_m_per_s": 3.22, "resistivity_times_mean_free_path_1e-16_ohm_m2": 27.8, "lowest_plasma_frequency_eV": 1.78, "highest_plasma_frequency_eV": 2.76, "resistivity_times_mean_free_path_along_best_axis_1e-16_ohm_m2": 23.2, "resistivity_times_mean_free_path_along_worst_axis_1e-16_ohm_m2": 46.3}, "ground_state": {"method": "r²SCAN", "program": "dft", "energy_above_hull_meV_per_atom": 182, "magnetic_order": "antiferromagnetic", "kind_of_order_is_decided_in_this_method": false}, "notes_on_the_results": {"notes": ["The plasma frequency is 2.76 eV in the ab plane and 1.78 along c, with a root mean square of 2.47. On their own k-mesh, these sums have 0.31 states per eV and atom at the Fermi level.", "The resistivity times λ is 23.2 × 10⁻¹⁶ Ω m² in the ab plane and 46.3 along c, with a harmonic mean of 27.8.", "The remaining notes are on the crystal's structure and ground state.", "The magnetic order is undecided, since the lowest states are too close to rank with confidence. DFT often gives a metal weak moments that the real one lacks, so this one's may not be real."]}, "run_times": {"this_property": ["r²SCAN single point with band energies, 5 runs (8 atoms, 1,936 k-points, spin-polarised): from 22 s (bands at 75 k-points) to 44 s (bands at 432 k-points) on 16 vCPUs (Intel Xeon), summing to 2.8 min.", "BoltzTraP2, band interpolation and Boltzmann transport, 3 runs (8 atoms, 10 bands): from 4 s (189 irreducible k-points) to 5 s (432 irreducible k-points) on 4 vCPUs (AMD EPYC), summing to 14 s.", "Together these used 46 vCPU-minutes."]}}